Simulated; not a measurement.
{"formula": "LiSr2Ge3", "space_group": "Pnnm", "property": "relaxed structure and formation energy", "method": {"name": "r²SCAN", "program": "dft", "known_error": "On alloys and other crystals with few anions or none in our tests, it missed measured formation enthalpies by 0.05 eV per atom and volumes by 1.5% on average. Its competing phases and elements may have used any of our builds. Put on one zero, their energies agreed within 0.13 meV per atom in nine of ten, but about one magnetic run in fifty ended in another state."}, "notes": ["A learned potential took the relaxation's first steps, and DFT finished it. No distortion of lower symmetry was looked for, except any that an order of spins or orbitals brings, so the crystal may be unstable against one.", "The hull is built from a list of measured and predicted phases of these elements, in the same method. Most of those were relaxed by a learned potential and then loosely by DFT, which in a few left the potential's cell as it was.", "The states at the Fermi level are averaged over about 0.1 eV.", "A label such as Sr1 counts that element's sites, in the structure's order.", "The formation energy is relative to bcc Li, fcc Sr (ferromagnetic in r²SCAN, unlike the real metal; the moments lower that metal by about 8 meV per Sr atom) and diamond Ge."], "structure": {"cell": {"a": 11.103, "b": 11.853, "c": 4.615}, "sites": [["Li", "4g", 0.1403, 0.2142, 0], ["Sr", "4g", 0.1788, 0.928, 0], ["Sr", "4g", 0.4502, 0.1507, 0], ["Ge", "4g", 0.1095, 0.4585, 0], ["Ge", "4g", 0.2463, 0.6354, 0], ["Ge", "4g", 0.4669, 0.5996, 0]], "relaxed_in": "r²SCAN", "before_relaxation": {"source": "a calculated one from the Materials Project", "space_group": "Pnnm", "cell": {"a": 11.182, "b": 11.913, "c": 4.636}, "sites": [["Li", "4g", 0.1392, 0.2152, 0], ["Sr", "4g", 0.1786, 0.9271, 0], ["Sr", "4g", 0.4502, 0.151, 0], ["Ge", "4g", 0.1101, 0.4577, 0], ["Ge", "4g", 0.2458, 0.6368, 0], ["Ge", "4g", 0.4677, 0.6005, 0]]}}, "values": {"formation_energy_eV_per_atom": -0.646, "energy_above_hull_meV_per_atom": 0, "cohesive_energy_eV_per_atom": 3.45, "band_gap_eV": 0.0, "states_at_fermi_level_per_eV_per_atom": 0.18, "unenhanced_sommerfeld_coefficient_mJ_per_K2_per_mol_of_atoms": 0.43, "density_g_per_cm3": 4.38, "volume_Å3_per_atom": 25.31, "magnetic_order": "none", "dimensions_of_bonding": 3, "is_polar": false, "nearest_neighbours_Å": {"Ge–Ge": 2.47, "Li–Ge": 2.79, "Sr–Ge": 3.1}, "neighbours": {"Li": "5 Ge (2 at 2.79, 1 at 2.92 and 2 at 2.93 Å) and 7 Sr at 3.42 to 3.97 Å", "Sr1": "9 Ge (4 at 3.31, 4 at 3.47 and 1 at 3.55 Å) and 4 Li (1 at 3.42, 1 at 3.92 and 2 at 3.97 Å)", "Sr2": "7 Ge (1 at 3.10, 4 at 3.18 and 2 at 3.31 Å), 3 Li (2 at 3.51 and 1 at 3.52 Å) and 1 Sr at 3.74 Å", "Ge1": "2 Ge at 2.59 and 2.62 Å (104° apart), 1 Li at 2.92 Å and 6 Sr (2 at 3.18 and 4 at 3.31 Å)", "Ge2": "2 Ge at 2.49 and 2.59 Å, 2 Li at 2.79 Å and 5 Sr (2 at 3.18, 2 at 3.47 and 1 at 3.55 Å) [1 more Sr at 4.22 Å]", "Ge3": "2 Ge at 2.47 and 2.49 Å (117° apart), 2 Li at 2.93 Å and 5 Sr (1 at 3.10, 2 at 3.31 and 2 at 3.47 Å)"}, "lowest_mixture_of_other_formulas": [{"formula": "LiSrGe2", "space_group": "Pnma", "share_of_atoms": 0.667, "formation_energy_eV_per_atom": -0.608, "structure_is_from": "the Materials Project"}, {"formula": "SrGe", "space_group": "Cmcm", "share_of_atoms": 0.333, "formation_energy_eV_per_atom": -0.721, "structure_is_from": "the Materials Project"}], "energy_above_that_mixture_meV_per_atom": 0}, "notes_on_the_results": {"notes": ["Another structure of this formula, one from the Materials Project in space group Fmmm, lies 1 meV per atom below the crystal, which counts as a tie, and has nearly the same volume.", "The relaxed crystal is itself among the listed phases, one from the Materials Project, and the Materials Project or the COD lists a sample in its space group.", "No moments survive from a start with parallel spins."]}, "run_times": {"relaxation_and_ground_state": ["r²SCAN single point, 4 runs (24 atoms): from 20 s (72 k-points, light settings) to 1.7 min (72 k-points, spin-polarised, light settings) on 4 vCPUs, summing to 3.9 min.", "r²SCAN relaxation (24 atoms, 72 k-points, 6 steps): 16 s on 16 vCPUs (AMD EPYC).", "r²SCAN single point with band energies (24 atoms, 84 k-points, bands at 102 k-points): 4.5 min on 4 vCPUs (Intel Xeon Platinum 8259CL).", "Together these used 38 vCPU-minutes."]}}